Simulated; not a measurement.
{"formula": "Au6Zn2Al", "space_group": "C2/m", "property": "optical response and colour of a metal", "method": {"name": "r²SCAN", "program": "dft", "known_error": "In our tests on 21 metals, its reflectance near 633 nm missed the measured one by 4 percentage points in the median, but by 19 to 28 in copper, TiN and AuAl₂, and in an earlier test by 38 in VN."}, "notes": ["The spectrum is that of independent particles, without local fields or spin–orbit coupling. The free electrons' damping isn't calculated, but taken as 0.1 eV. The transitions between bands are smeared by 0.1 eV, and their lifetimes, which would smooth peaks and dips, are left out.", "A reflectance is a flat surface's at normal incidence, and the colour is that of its mirror reflection in daylight. They and ε are means over polarisations. The film is free-standing and has that mean ε, and the sunlight is AM1.5G. The sphere is far smaller than the wavelength, and a value for a range is a mean over photon energy.", "r²SCAN puts the filled d bands of Au too high, so any transitions from them begin too low, in a true metal by some tenths of an eV.", "The lowest plasmon is taken as the first energy at which ε₁ rises through zero with an ε₂ under 2, or under 5 if that zero is sharp."], "caution": "The crystal's structure or ground state is in some doubt; see the notes after the results.", "structure": {"cell": {"a": 9.426, "b": 4.155, "c": 9.488, "beta": 127.25}, "sites": [["Au", "4i", 0.1878, 0, 0.876], ["Au", "4i", 0.324, 0, 0.3408], ["Au", "4i", 0.4361, 0, 0.7844], ["Zn", "4i", 0.1127, 0, 0.4502], ["Al", "2a", 0, 0, 0]], "relaxed_in": "r²SCAN", "starting_structure": "a calculated one from the Alexandria database"}, "values": {"unscreened_plasma_energy_of_free_electrons_eV": 6.76, "least_unscreened_plasma_energy_over_polarisations_eV": 6.22, "polarisation_of_plasmon_and_onset": "in the direction in which the crystal conducts best", "lowest_plasmon_eV": null, "interband_onset_eV": null, "reflectance_percent": {"450 nm": 62, "550 nm": 69, "633 nm": 72, "650 nm": 72}, "permittivity_at_633_nm": {"ε1": -15, "ε2": 17}, "interband_ε2": {"0.5 eV": 53, "0.75 eV": 71, "1 eV": 52, "1.25 eV": 31, "1.5 eV": 22, "2 eV": 16, "3 eV": 9.1, "5 eV": 4.5}, "plasmonic_quality_−ε1/ε2_at_633_nm": 0.89, "colour_CIELAB": {"L*": 86, "a*": 0, "b*": 5, "C*": 5}, "sunlight_absorbed_by_an_opaque_piece_percent": 25, "daylight_through_a_10_nm_film_percent": 26, "width_of_hyperbolic_range_eV": 0.0, "absorption_of_a_small_sphere_in_water_um2_per_um3": {"400 to 700 nm": 18, "700 to 1350 nm": 2.8}, "mean_interband_ε2_from_800_to_2500_nm": 46}, "ground_state": {"method": "r²SCAN", "program": "dft", "energy_above_hull_meV_per_atom": 22, "magnetic_order": "none"}, "notes_on_the_results": {"notes": ["The free electrons' plasma energy is 6.76 eV (7.0 nearly perpendicular to the ab plane, 7.0 along b and 6.2 at 10° from a). The plasmon is given for light polarised in the direction in which the crystal conducts best. That polarisation's ε₁ first rises through zero at 5.65 eV, but with an ε₂ of 4.1 that is too damped to count as a plasmon. With such a loss a zero counts only if its width is under a fifth of its energy, and this one's width is more than that energy. That polarisation has no plasmon up to 22 eV.", "Up to 8 eV, the mean ε₂ of the transitions between bands has a local peak of 71 at 0.8 eV. For light polarised in the direction in which the crystal conducts best, the ε₂ of the transitions between bands is already over 1 at 0.3 eV, the lowest energy that is looked at, so no onset is given.", "At 633 nm, depending on the polarisation, the reflectance runs from 71 to 73%, a contrast of 2 points.", "The absorption of a small sphere of it in water has no strong, clear peak between 0.5 and 5 eV, but rises to 95 μm² per μm³ by 5 eV. The sphere's plasmon needs ε₁ near −3.5 and a small ε₂.", "From 6.92 eV to 8 eV, the highest that is looked at, ε₁ is negative for one polarisation and positive for another, and that is the widest of several such stretches. But to count as hyperbolic it has to be larger in size than ε₂ in both, and no such range is 0.05 eV wide. Within that stretch it comes nearest at 7.15 eV, where ε is −0.24 + 4.4i along b and 0.23 + 4.3i at 19° from c.", "The remaining notes are on the crystal's structure and ground state.", "The crystal's relaxation moved far from the starting structure."]}, "run_times": {"this_property": ["r²SCAN single point with independent-particle optics (9 atoms, 480 k-points, 240-point k-mesh for the optics, 117 bands, k·p interpolation between the k-points): 35 s on 16 vCPUs (AMD EPYC)."]}}